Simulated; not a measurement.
{"formula": "Sc2Rh3Ir3B4", "space_group": "P2/m", "property": "orbital make-up of the electronic states", "method": {"name": "r²SCAN, with Löwdin's projections of the states", "program": "our DFT code", "known_error": "In our tests on 61 crystals, our DFT code and VASP agreed within 0.05 eV on a centre and 1 point on a share nine times in ten, but another choice of orbitals often changes a share by 10 to 60% of itself, and typically moves a centre by 0.1 eV, or by 0.3 for an early metal's d and 0.7 for a metal's p."}, "notes": ["Our DFT code projects the states on free atoms' orbitals, made orthogonal by Löwdin's method, and our own script averages over energy, so counts and shares are approximate.", "A shell's centre is the mean energy of the middle 80% of its filled states, over all its element's atoms, and its marks are the means around their 10% and 90% points. Its count includes its share of the bonds, so a formally empty shell has one too.", "Energies are from the Fermi level, and states are counted down to −12 eV, or −17 for Sc 3d and B 2p. A shell may have gaps between its marks, so its centre is a mean and needn't be a level. Weight in a distant band can pull a mark far out, and the centre too.", "Densities of states are of both spins, and are converged to about 5%, except beside narrow peaks and in dips. Those at the Fermi level are averaged over about 0.1 eV, so beside a steep edge they take in its tail.", "The rest of the states lies in shells that aren't named, such as most elements' outer s, or in no orbital, as between the atoms. Most metals' empty p shells aren't projected on, so their neighbours' counts and shares take in part of that weight.", "The d shell of Sc is wide enough to take in part of the neighbours' states, so its weight in the filled states and at the Fermi level can be too high.", "These states are calculated without spin–orbit coupling, which would split Ir 5d.", "The remaining notes are on the crystal's structure and ground state.", "r²SCAN can give a metal moments that are too large, or that the real one lacks, and can choose the wrong order."], "caution": "The crystal's structure or ground state is in some doubt; see the notes after the results.", "structure": {"cell": {"a": 5.479, "b": 2.913, "c": 9.543, "beta": 90.17}, "sites": [["Sc", "2m", 0.2513, 0, 0.2519], ["Rh", "1b", 0, 0.5, 0], ["Rh", "1e", 0.5, 0.5, 0], ["Rh", "1f", 0, 0.5, 0.5], ["Ir", "1h", 0.5, 0.5, 0.5], ["Ir", "2n", 0.2473, 0.5, 0.7508], ["B", "2m", 0.2482, 0, 0.5839], ["B", "2m", 0.2498, 0, 0.918]], "relaxed_in": "r²SCAN", "starting_structure": "a calculated one, made by putting other elements into a structure from the Materials Project or the Crystallography Open Database and relaxing it with the learned potential PET-OMat"}, "values": {"filled_shells": {"Sc 3d": {"electrons_per_atom": 1.8, "centre_eV": -2.32, "lower_mark_eV": -5.7, "upper_mark_eV": -0.3}, "Rh 4d": {"electrons_per_atom": 8.2, "centre_eV": -3.71, "lower_mark_eV": -6.8, "upper_mark_eV": -1.6}, "Ir 5d": {"electrons_per_atom": 7.8, "centre_eV": -4.13, "lower_mark_eV": -7.5, "upper_mark_eV": -1.7}, "B 2p": {"electrons_per_atom": 2.5, "centre_eV": -5.28, "lower_mark_eV": -8.0, "upper_mark_eV": -1.9}}, "states_at_the_fermi_level_per_eV_per_atom": 0.28, "mean_states_per_eV_per_atom_in_ranges_from_the_fermi_level": {"−1.5 to 0 eV": 0.32, "−0.3 to 0 eV": 0.28, "0 to 0.3 eV": 0.27, "0 to 1.5 eV": 0.54}, "shares_at_the_fermi_level_percent": {"Rh 4d": 35, "Sc 3d": 27, "B 2p": 15, "Ir 5d": 13, "the rest": 10}, "states_at_the_fermi_level_per_eV_per_atom_of_its_element": {"Sc 3d": 0.45, "Rh 4d": 0.39, "Ir 5d": 0.15, "B 2p": 0.13}}, "ground_state": {"method": "r²SCAN", "program": "our DFT code", "energy_above_hull_meV_per_atom": 51, "magnetic_order": "antiferromagnetic", "kind_of_order_is_decided_in_this_method": false}, "notes_on_the_results": {"notes": ["Within 1.5 eV of the Fermi level the density of states, per eV and atom and averaged over about 0.1 eV, is highest (0.80) at the upper end of that range. Within 1.5 eV of the Fermi level it is lowest (0.24) at −0.95 eV.", "The remaining notes are on the crystal's structure and ground state.", "The magnetic order is undecided, since the lowest states are too close to rank with confidence."]}, "run_times": {"this_property": ["Our DFT code, r²SCAN single point with density of states (12 atoms, 336 k-points, 1,848-point k-mesh for the density of states, spin-polarised): 3.3 min on 16 vCPUs (AMD EPYC)."]}}